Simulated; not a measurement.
{"formula": "Bi3Ga5O12", "space_group": "Ia-3d", "property": "phonon spectrum", "method": {"name": "harmonic phonons by finite displacements in r²SCAN", "program": "The DFT code for the forces and phonopy 4.13 for the interpolation, with our own scripts for the force constants and sums", "known_error": "In our tests of r²SCAN on insulators without moments, the highest optical frequency at Γ, without any longitudinal shift, was typically 1.3% from the measured one (91 crystals) and the entropy at 298 K 1.2% (62), with nine in ten within about 6 and 4%, but one soft polar mode was 30% too low."}, "notes": ["The force constants are from frozen waves at 2 distinct wavevectors, on a superlattice that is at least 12 Å across.", "The LO–TO splitting is from Born charges and ε∞ found by perturbation theory with r²SCAN.", "The sums over the modes are given whether or not the crystal survives to each temperature, and leave out anharmonicity and thermal expansion.", "An instability between the calculated wavevectors could be missed, as could a weak one to a uniform strain.", "The Debye temperature is that of a Debye spectrum with the same mean frequency, and can lie far from the usual one, which rests on the sound waves.", "The dispersion's lines are in the reciprocal axes of the conventional cell, and run from Γ up to the wave that doubles the primitive cell. A point with * is interpolated, which is least sure for the lowest branches, and can make a real mode imaginary. At ζ = 0 the longitudinal modes have their shift for that direction. Only the lowest and the highest modes are listed, and … stands for the rest.", "The vibrations are calculated without spin–orbit coupling, which can shift them with such heavy atoms.", "The remaining notes are on the crystal's structure and ground state.", "With spin–orbit coupling a gap in r²SCAN is usually too narrow, so it needn't be nearer the real one than the gap without."], "caution": "The crystal's structure or ground state is in some doubt; see the notes after the results.", "structure": {"cell": {"a": 12.534}, "sites": [["Bi", "24c", 0.125, 0, 0.25], ["Ga", "16a", 0, 0, 0], ["Ga", "24d", 0.375, 0, 0.25], ["O", "96h", 0.0311, 0.0514, 0.6478]], "relaxed_in": "r²SCAN", "starting_structure": "a calculated one from the Alexandria database"}, "values": {"has_imaginary_modes": false, "highest_frequency_cm-1": 718, "optical_frequencies_at_gamma_cm-1": [44, 44, 44, 46, 46, 46, 49, 49, 49, 54, 54, 54, 62, 62, 62, 64, 64, 64, 72, 78, 78, 84, 89, 89, 89, 99, 99, 99, 116, 116, 117, 117, 117, 121, 121, 121, 122, 122, 122, 130, 130, 130, 146, 146, 146, 148, 148, 148, 148, 148, 151, 156, 156, 156, 168, 168, 168, 177, 177, 177, 180, 180, 180, 191, 191, 191, 199, 205, 205, 205, 205, 207, 207, 207, 209, 209, 214, 214, 214, 215, 218, 218, 218, 219, 219, 227, 227, 227, 229, 229, 229, 234, 234, 234, 242, 257, 257, 257, 260, 261, 261, 267, 267, 267, 271, 271, 271, 274, 274, 274, 278, 278, 283, 283, 293, 293, 293, 301, 301, 301, 302, 302, 302, 304, 312, 312, 312, 322, 322, 322, 322, 322, 322, 322, 322, 324, 324, 324, 325, 327, 327, 327, 330, 330, 330, 332, 332, 332, 332, 332, 369, 369, 369, 371, 381, 381, 398, 398, 398, 413, 413, 413, 416, 416, 421, 432, 432, 432, 435, 435, 435, 438, 438, 438, 451, 451, 457, 457, 457, 467, 467, 467, 468, 468, 470, 470, 470, 487, 507, 550, 550, 550, 564, 564, 564, 568, 568, 568, 574, 574, 574, 576, 576, 576, 592, 592, 592, 602, 602, 612, 612, 621, 621, 621, 632, 632, 632, 650, 650, 650, 658, 658, 673, 673, 691, 691, 691, 696, 696, 696, 696, 698, 706, 706, 706, 713, 718], "frequencies_at_zone_boundary_cm-1": {"H": [30, 30, 30, 30, 46, 46, 46, 46, 46, 46, 58, 58, 63, 63, 63, 63, 63, 63, 72, 72, 72, 72, 95, 95, 95, 95, 103, 103, 103, 103, 103, 103, 115, 115, 115, 115, 115, 115, 122, 122, 122, 122, 122, 122, 125, 125, 150, 150, 151, 151, 151, 151, 165, 165, 165, 165, 165, 165, 176, 176, 176, 176, 176, 176, 179, 179, 195, 195, 195, 195, 195, 195, 203, 203, 203, 203, 203, 203, 203, 203, 203, 203, 212, 212, 230, 230, 230, 230, 230, 230, 237, 237, 237, 237, 237, 237, 262, 262, 267, 267, 267, 267, 267, 267, 267, 267, 267, 267, 272, 272, 272, 272, 272, 272, 279, 279, 279, 279, 279, 279, 298, 298, 298, 298, 298, 298, 315, 315, 315, 315, 318, 318, 318, 318, 318, 318, 321, 321, 322, 322, 322, 322, 322, 322, 331, 331, 340, 340, 340, 340, 347, 347, 347, 347, 347, 347, 399, 399, 399, 399, 399, 399, 415, 415, 415, 415, 415, 415, 436, 436, 436, 436, 450, 450, 454, 454, 454, 454, 454, 454, 460, 460, 460, 460, 460, 460, 478, 478, 478, 478, 478, 478, 546, 546, 546, 546, 566, 566, 566, 566, 582, 582, 582, 582, 582, 582, 587, 587, 587, 587, 587, 587, 629, 629, 629, 629, 629, 629, 636, 636, 668, 668, 668, 668, 668, 668, 683, 683, 685, 685, 685, 685, 685, 685, 710, 710, 710, 710, 710, 710]}, "dispersion_cm-1": {"(ζ, 0, 0)": {"ζ = 0": [0, 0, 0, 44, 44, 44, 46, 46, 46, 49, 49, 49, 54, 54, 54, 62, 62, 64, 64, 64, 72, 78, 78, 83, 84, 89, 89, 99, 99, 99, 104, 116, 116, "…", 696, 698, 706, 706, 706, 713, 718], "ζ = 1/2*": [34, 34, 39, 39, 41, 44, 44, 45, 45, 47, 47, 51, 60, 60, 61, 66, 68, 68, 72, 72, 72, 77, "…", 706, 708, 708, 709, 711, 716], "ζ = 1": [30, 30, 30, 30, 46, 46, 46, 46, 46, 46, 58, 58, 63, 63, 63, 63, 63, 63, 72, 72, 72, 72, 95, 95, 95, 95, 103, 103, 103, 103, 103, 103, 115, 115, 115, 115, 115, 115, 122, 122, 122, 122, 122, 122, 125, 125, 150, 150, 151, 151, 151, 151, 165, 165, 165, 165, 165, 165, 176, 176, 176, 176, 176, 176, 179, 179, "…", 636, 636, 668, 668, 668, 668, 668, 668, 683, 683, 685, 685, 685, 685, 685, 685, 710, 710, 710, 710, 710, 710]}, "(ζ, ζ, 0)": {"ζ = 0": [0, 0, 0, 44, 44, 44, 46, 46, 46, 49, 49, 49, 54, 54, 54, 62, 62, 64, 64, 64, 72, 78, 78, 83, 84, 89, 89, 99, 99, 99, 104, 116, 116, "…", 696, 698, 706, 706, 706, 713, 718], "ζ = 1/4*": [27, 28, 40, 42, 43, 44, 44, 45, 45, 47, 49, 55, 55, 56, 57, "…", 706, 706, 709, 712, 717], "ζ = 1/2*": [36, 36, 39, 39, 41, 41, 48, 48, 51, 51, 52, 52, 53, 53, 60, 60, 73, 73, 73, 73, 78, 78, 90, 90, 92, 92, 99, 99, 101, 101, "…", 689, 689, 700, 700, 706, 706, 708, 708, 714, 714]}, "(ζ, ζ, ζ)": {"ζ = 0": [0, 0, 0, 44, 44, 44, 46, 46, 46, 49, 49, 49, 54, 54, 54, 62, 62, 64, 64, 64, 72, 78, 78, 83, 84, 89, 89, 99, 99, 99, 104, 116, 116, "…", 696, 698, 706, 706, 706, 713, 718], "ζ = 1/2*": [36, 36, 36, 36, 44, 44, 44, 44, 53, 53, 53, 53, 60, 60, 60, 60, 72, 72, 72, 72, 91, 91, 91, 91, 94, 94, 94, 94, 106, 106, 106, 106, 107, 107, 107, 107, 115, 115, 115, 115, 119, 119, 119, 119, 139, 139, 139, 139, 143, 143, 143, 143, 156, 156, 156, 156, 172, 172, 172, 172, "…", 662, 662, 662, 662, 665, 665, 665, 665, 682, 682, 682, 682, 705, 705, 705, 705, 712, 712, 712, 712], "ζ = 1": [30, 30, 30, 30, 46, 46, 46, 46, 46, 46, 58, 58, 63, 63, 63, 63, 63, 63, 72, 72, 72, 72, 95, 95, 95, 95, 103, 103, 103, 103, 103, 103, 115, 115, 115, 115, 115, 115, 122, 122, 122, 122, 122, 122, 125, 125, 150, 150, 151, 151, 151, 151, 165, 165, 165, 165, 165, 165, 176, 176, 176, 176, 176, 176, 179, 179, "…", 636, 636, 668, 668, 668, 668, 668, 668, 683, 683, 685, 685, 685, 685, 685, 685, 710, 710, 710, 710, 710, 710]}}, "density_of_states": {"bin_width_cm-1": 40, "percent_of_modes": [2, 7, 7, 7, 7, 9, 9, 9, 8, 2, 5, 7, 1, 2, 6, 2, 4, 5]}, "mean_frequency_cm-1": 324, "mean_frequency_by_element_cm-1": {"Bi": 94, "Ga": 238, "O": 418}, "debye_temperature_of_the_mean_frequency_K": 622, "widest_gap_cm-1": 39, "branch_groups": [{"branches": 156, "range_cm-1": [0, 371], "kinetic_energy_percent": {"O": 43, "Ga": 34, "Bi": 23}}, {"branches": 36, "range_cm-1": [381, 507], "kinetic_energy_percent": {"O": 93}}, {"branches": 48, "range_cm-1": [546, 718], "kinetic_energy_percent": {"O": 91}}], "zero_point_energy_meV_per_atom": 60.3, "vibrational_free_energy_meV_per_atom": {"50 K": 60, "100 K": 58, "200 K": 46, "298 K": 27, "600 K": -69, "1000 K": -252}, "vibrational_entropy_J_per_K_mol_atoms": {"50 K": 2.2, "100 K": 6.5, "200 K": 15.1, "298 K": 22.4, "600 K": 37.7, "1000 K": 49.9}, "isochoric_heat_capacity_J_per_K_mol_atoms": {"50 K": 3.8, "100 K": 8.9, "200 K": 16.2, "298 K": 19.8, "600 K": 23.4, "1000 K": 24.4}, "isochoric_specific_heat_at_298_K_J_per_g_K": 0.339, "mean_on_site_force_constant_N_per_m": {"Bi": 163, "Ga": 304, "O": 191}, "rms_displacement_along_one_axis_at_298_K_Å": {"Bi": 0.095, "Ga": 0.067, "O": 0.081}, "rms_displacement_along_one_axis_at_0_K_Å": {"Bi": 0.034, "Ga": 0.036, "O": 0.056}}, "ground_state": {"method": "r²SCAN", "program": "dft", "energy_above_hull_meV_per_atom": 25, "magnetic_order": "none"}, "notes_on_the_results": {"notes": ["The optical frequencies at Γ are without the shift of the longitudinal modes, which takes none above the highest.", "The zone's boundary is listed only where a wave doubles the cell. The softest mode there has 96% of its kinetic energy on Bi. Bi moves furthest.", "The remaining notes are on the crystal's structure and ground state.", "The ground state's band edges weren't searched for again with spin–orbit coupling, so its gap with that may be too wide.", "Without spin–orbit coupling, a wide gap in r²SCAN of an oxide of Bi is typically within about 10% of the measured edge of absorption."]}, "run_times": {"this_property": ["r²SCAN single point (80 atoms, 16 k-points): 56 s on 4 vCPUs (AMD EPYC).", "r²SCAN single point, 18 runs: from 49 s (80 atoms, 16 k-points) to 2.5 min (160 atoms, 2×2×2 k-mesh) on 16 vCPUs (AMD EPYC), summing to 24 min.", "r²SCAN DFPT permittivity and Born charges with their ground state (80 atoms, 3×3×3 k-mesh, further k-points of its own for the field's response): 48 s on 16 vCPUs (AMD EPYC).", "phonopy, phonon spectrum and thermal properties from given force constants (80 atoms): 11 s on 4 vCPUs (AMD EPYC).", "phonopy, phonon density of states from given force constants (80 atoms): 4 s on 4 vCPUs (AMD EPYC).", "phonopy, phonon dispersion from given force constants (80 atoms): 3 s on 4 vCPUs (AMD EPYC).", "Together these used 6.6 vCPU-hours."]}}